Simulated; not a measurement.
{"material": "amorphous Hf₂Si₂O₅N₂", "defect": "interstitial C", "method": "These results are calculated by density functional theory, in the hybrid HSE06 unless a key names another functional. The film is modelled by 6 periodic cells, with no surface, which were chosen from 12 for a low energy, a wide gap and few dangling bonds. First the learned potential PET-MAD-S 1.6 quenched them from the melt at about 70 K/ps, with springs to keep hot anions from pairing. r²SCAN then aged each by keeping whichever of over 100 local disturbances lowered it, and r²SCAN+rVV10 relaxed it to zero stress. Plain r²SCAN then relaxed its atoms once more. Each site is a random hollow of a cell. The film only relaxes about the defect, and isn't melted or annealed with it, so an impurity that was there during growth may be bonded otherwise. The search can move the defect by a bond or more, and to another place at each charge. Our plane-wave PAW DFT code relaxed each charge at fixed volume and spin, first in r²SCAN (500 eV) from distorted starts and from the neighbouring charges' structures, and then in HSE06 (450 eV) from the best of those, at Γ. Spin–orbit coupling and zero-point motion are left out. Charged cells have Kumagai and Oba's correction, and vertical levels that of Gake et al., both in our own code, with the film's dielectric constants from perturbation theory in r²SCAN, at Γ in one to three of its cells.", "known_error": "In our tests, mostly on vacancies, H and main-group guests in oxides and nitrides, a site's thermodynamic level in HSE06 moved by 0.05 eV in VASP at the same structures (root mean square), by 0.2 in a cell four times as large, and by 0.2 with 60% more starts, which moved a mean of six sites by 0.1. Most hardly moved, and a few by 1 eV or more. Those starts moved HSE06's vertical levels by 0.4 eV, and formation energies in both HSE06 and r²SCAN by 0.2, apart from two sites in Si₃N₄. Where we compared them, HSE06's gaps of such cells lay from about 1.5 eV under measured ones (SiO₂ and AlN) to about 1 over (Nb₂O₅), so whether a level near an edge is in a real film's gap isn't settled.", "check_against_measurements": "We found no measured level of an identified defect in an amorphous nitride. In HSE06, eleven vertical levels in amorphous oxides were 0.9 eV from measured absorption, photoemission and detrapping energies (root mean square), which misses our bar of 0.6, though an absorption also has the attraction that these leave out. The error in a change was 1.2 eV, against 2.1 for predicting none. HSE06's thermodynamic levels in two silicate glasses failed against redox potentials in melts: under 80% of pairs were in order, and changes were worse than predicting none. A melt compensates each charge and these cells don't, and the errors follow the defect's charge, by about 1 eV for each unit.", "definitions": "A level is the Fermi level at which two relaxed charges are equal in energy, whatever barrier lies between them. A vertical level keeps the atoms of its first charge, and has no attraction between electron and hole. Each method's edges are its own highest filled and lowest empty levels of the same cell with nothing added. They can be tail states, and they and the film's own traps can lie on the miscoordinated atoms that a fast quench leaves. U is the level at which a charge gains an electron less that at which it loses one. It is given only at sites where every carrier is on or beside the defect, and the spin on the C changes in both steps with no bond between anions made or broken, so its mean needn't be the difference of the mean levels. A carrier counts as spread if under about half of it lies in a sphere of 15 atoms' volume. So small a cell can't hold a shallow, hydrogen-like state. A state with no unpaired electron is spin-restricted. Each method has its own state of each charge, which is the lowest that it found, except that one with a spread carrier has to be 0.7 eV lower to count, and one with a carrier trapped elsewhere 0.5 eV. Charges that weren't tried can be lower, as the film itself can trap further carriers. A bond is any contact within 0.45 Å of the covalent radii's sum that no third atom bridges at over 80°. Formation energies have the Fermi level at the method's own valence edge, and exchange atoms with graphite. They leave out what the glass itself gained, where undoing the defect shows a gain. If the C held all the change, its formal valence would be the charge. An atom's spin or share is that in its Voronoi cell.", "charges_tried": ["+3", "+2", "+1", "0", "−1", "−2", "−3"], "charges_left_out_as_too_large_for_the_cell": ["+4", "−4"], "site": "6 of 6", "place_angstrom": [4.16, 6.96, 8.65], "the_host_cells_atoms_by_number_of_bonds_in_r2scan": {"Hf": {"5": 5, "6": 11, "7": 4}, "N": {"3": 12, "4": 8}, "O": {"2": 18, "3": 31, "4": 1}, "Si": {"4": 18, "5": 2}}, "structure_before_relaxing_made_from_the_r2scan_host": {"lattice_angstrom": [[11.024, -0.077, -0.093], [-0.079, 11.324, 0.432], [-0.09, 0.417, 10.899]], "positions_angstrom": {"Hf1": [6.09, 1.53, 8.98], "Hf2": [8.43, 10.49, 3.09], "Hf3": [1.58, 3.59, 2.9], "Hf4": [5.06, 10.51, 1.46], "Hf5": [4.3, 9.34, 9.01], "Hf6": [10.62, 0.95, 1.78], "Hf7": [9.83, 2.17, 5.11], "Hf8": [8.04, 10.81, 10.85], "Hf9": [10.64, 4.67, 10.72], "Hf10": [9.04, 4.27, 2.69], "Hf11": [8.97, 3.08, 8.25], "Hf12": [4.2, 6.08, 1.06], "Hf13": [1.22, 7.35, 8.74], "Hf14": [5.39, 2.86, 1.69], "Hf15": [4.66, 0.62, 5.71], "Hf16": [7.58, 7.58, 1.77], "Hf17": [5.88, 6.02, 4.32], "Hf18": [6.83, 9.03, 6.54], "Hf19": [0.62, 0.16, 7.28], "Hf20": [3.32, 4.26, 9.53], "N21": [4.47, 4.18, 0.36], "N22": [9.35, 8.42, 0.52], "N23": [6.38, 4.64, 5.89], "N24": [2.34, 3.89, 4.8], "N25": [6.11, 8.58, 8.34], "N26": [2.77, 8.55, 7.94], "N27": [10.35, 4.59, 8.78], "N28": [3.22, 1.87, 6.71], "N29": [10.28, 10.21, 2.36], "N30": [0.1, 7.03, 10.56], "N31": [4.55, 11.36, 8.29], "N32": [3.53, 11.46, 4.35], "N33": [8.59, 0.63, 0.89], "N34": [2.95, 11.33, 1.57], "N35": [6.99, 7.4, 5.27], "N36": [7.08, 9.57, 1.71], "N37": [0.62, 6.29, 7.1], "N38": [1.99, 0.59, 9.16], "N39": [8.11, 6.02, 3.23], "N40": [8.09, 1.12, 8.86], "O41": [8.86, 3.36, 10.31], "O42": [8.59, 8.53, 3.56], "O43": [5.82, 3.94, 3.45], "O44": [9.76, 11.42, 6.86], "O45": [5.31, 10.02, 5.45], "O46": [4.89, 7.45, 10.23], "O47": [0.99, 9.53, 0.45], "O48": [0.25, 1.16, 10.98], "O49": [2.34, 5.95, 9.48], "O50": [0.98, 5.07, 1.56], "O51": [7.14, -0.26, 6.49], "O52": [7.63, 3.17, 1.69], "O53": [4.08, 6.22, 5.09], "O54": [8.42, 1.95, 6.56], "O55": [4.57, 9.25, 2.95], "O56": [1.57, 3.82, 7.44], "O57": [10.68, 3.61, 3.78], "O58": [8.69, 10.21, 8.87], "O59": [9.91, 6.76, 5.06], "O60": [10.83, 1.75, 8.39], "O61": [9.41, 0.84, 3.57], "O62": [9.27, 7.57, 8.9], "O63": [6.63, 5.94, 8.47], "O64": [1.45, 6.4, 4.51], "O65": [0.75, 8.58, 5.9], "O66": [3.11, 8.83, 5.13], "O67": [4.48, 4.62, 7.97], "O68": [5.93, 1.95, 5.16], "O69": [1.47, 3.31, 10.19], "O70": [11.08, 9.4, 8.26], "O71": [7.42, 7.37, 10.6], "O72": [0.76, 1.85, 5.85], "O73": [6.83, 3.38, 8.17], "O74": [10.47, 2.99, 1.45], "O75": [3.44, 2.48, 2.37], "O76": [6.36, 2.54, 10.73], "O77": [8.83, 8.86, 6.69], "O78": [1.34, 1.47, 2.88], "O79": [6.04, 11.15, 10.55], "O80": [9.16, 5.91, 11.56], "O81": [8.17, 3.26, 4.29], "O82": [3.55, 10.05, 10.79], "O83": [10.08, 3.82, 6.45], "O84": [5.72, 6.71, 2.21], "O85": [4.07, 2.23, 9.29], "O86": [0.35, 7.68, 2.18], "O87": [5.6, 0.86, 1.91], "O88": [3.16, 5.25, 2.84], "O89": [2.58, 7.16, 0.89], "O90": [2.0, 10.73, 6.64], "Si91": [8.4, 0.37, 7.3], "Si92": [9.38, 7.33, 10.55], "Si93": [3.4, 1.16, 8.24], "Si94": [4.08, 9.84, 4.34], "Si95": [0.16, 4.71, 7.44], "Si96": [0.42, 7.02, 5.6], "Si97": [2.19, 9.13, 6.43], "Si98": [6.04, 4.7, 7.55], "Si99": [2.03, 2.91, 6.14], "Si100": [2.28, 10.51, 0.27], "Si101": [2.82, 5.51, 4.44], "Si102": [0.88, 1.87, 9.71], "Si103": [1.08, 6.67, 1.13], "Si104": [9.5, 8.98, 8.13], "Si105": [6.31, 7.25, 9.37], "Si106": [10.78, 8.97, 1.37], "Si107": [2.92, 0.9, 2.57], "Si108": [7.98, 2.14, 0.44], "Si109": [8.48, 7.16, 4.46], "Si110": [6.6, 3.36, 4.82], "C111": [4.16, 6.96, 8.65]}}, "gap_in_hse06_ev": 4.27, "gap_in_r2scan_ev": 3.34, "levels": [{"charges": "+3/+2", "above_valence_edge_in_hse06_ev": 0.26, "below_conduction_edge_in_hse06_ev": 4.02, "above_valence_edge_in_r2scan_ev": -0.53}, {"charges": "+2/+1", "above_valence_edge_in_hse06_ev": 2.2, "below_conduction_edge_in_hse06_ev": 2.07, "above_valence_edge_in_r2scan_ev": 1.51}, {"charges": "+1/0", "above_valence_edge_in_hse06_ev": 1.79, "below_conduction_edge_in_hse06_ev": 2.49, "above_valence_edge_in_r2scan_ev": 1.21}, {"charges": "0/−1", "above_valence_edge_in_hse06_ev": 3.63, "below_conduction_edge_in_hse06_ev": 0.64, "above_valence_edge_in_r2scan_ev": 2.92}, {"charges": "−1/−2", "above_valence_edge_in_hse06_ev": 3.55, "below_conduction_edge_in_hse06_ev": 0.73, "above_valence_edge_in_r2scan_ev": 2.92}, {"charges": "−2/−3", "above_valence_edge_in_hse06_ev": 3.7, "below_conduction_edge_in_hse06_ev": 0.57, "above_valence_edge_in_r2scan_ev": 2.86}, {"charges": "+2/0", "above_valence_edge_in_hse06_ev": 1.99, "below_conduction_edge_in_hse06_ev": 2.28, "above_valence_edge_in_r2scan_ev": 1.36}, {"charges": "0/−2", "above_valence_edge_in_hse06_ev": 3.59, "below_conduction_edge_in_hse06_ev": 0.69, "above_valence_edge_in_r2scan_ev": 2.92}], "vertical_levels": [{"from_charge": "+3", "to_charge": "+2", "above_valence_edge_in_hse06_ev": 3.06, "below_conduction_edge_in_hse06_ev": 1.21}, {"from_charge": "+2", "to_charge": "+1", "above_valence_edge_in_hse06_ev": 3.74, "below_conduction_edge_in_hse06_ev": 0.53}, {"from_charge": "+1", "to_charge": "+2", "above_valence_edge_in_hse06_ev": 0.14, "below_conduction_edge_in_hse06_ev": 4.13}, {"from_charge": "+1", "to_charge": "0", "above_valence_edge_in_hse06_ev": 3.19, "below_conduction_edge_in_hse06_ev": 1.09}, {"from_charge": "0", "to_charge": "+1", "above_valence_edge_in_hse06_ev": 0.52, "below_conduction_edge_in_hse06_ev": 3.75}, {"from_charge": "−1", "to_charge": "0", "above_valence_edge_in_hse06_ev": 1.96, "below_conduction_edge_in_hse06_ev": 2.31}, {"from_charge": "−1", "to_charge": "−2", "above_valence_edge_in_hse06_ev": 4.6, "below_conduction_edge_in_hse06_ev": -0.32, "notes_on_hse06": ["Here it lies within the conduction band."]}, {"from_charge": "−2", "to_charge": "−1", "above_valence_edge_in_hse06_ev": 2.45, "below_conduction_edge_in_hse06_ev": 1.82}], "u_by_charge_in_hse06_ev": {"+2": 1.94, "+1": -0.41, "0": 1.84, "−1": -0.08, "−2": 0.15}, "states_in_hse06": [{"charge": "+3", "unpaired_electrons": 1, "carriers": "on or beside the defect", "lowest_of_the_charges_tried_at_fermi_levels": "below 0.26 eV", "formation_energy_in_r2scan_ev": 0.27, "correction_included_in_hse06_ev": 1.39, "bonds_of_the_added_C": "O at 1.27, N at 1.28 Å", "atoms_with_most_spin": [{"atom": "C111", "spin": 0.66}, {"atom": "N26", "spin": 0.14, "from_the_added_atom_angstrom": 1.3, "bonds": "C at 1.28, Si at 1.78, Hf at 2.29 Å"}, {"atom": "O49", "spin": 0.11, "from_the_added_atom_angstrom": 1.3, "bonds": "C at 1.27, Hf at 2.27, Hf at 2.32 Å"}], "other_minima": [{"uncorrected_energy_over_this_in_hse06_ev": -0.2, "unpaired_electrons": 1, "carriers": "some trapped elsewhere in the film"}], "unpaired_electrons_tried_in_either_method": [1], "starts": {"HSE06": 2, "r²SCAN": 14}, "largest_force_ev_per_angstrom": 0.034, "relaxed_positions_of_atoms_that_moved_over_0.15_angstrom": {"Hf5": [4.85, 9.75, 9.3], "Hf13": [0.67, 7.49, 8.71], "Hf15": [4.49, 0.67, 5.71], "Hf19": [0.77, 0.31, 7.2], "N26": [2.64, 8.19, 7.78], "N28": [3.0, 1.82, 6.8], "N31": [4.61, 11.52, 8.3], "N37": [0.42, 6.36, 7.08], "O46": [5.01, 7.48, 10.31], "O49": [2.62, 6.27, 8.96], "O56": [1.52, 3.95, 7.36], "O62": [9.5, 7.64, 8.87], "O71": [7.54, 7.33, 10.51], "O79": [6.04, 10.97, 10.43], "O89": [2.57, 7.01, 0.68], "O90": [2.2, 10.58, 6.79], "Si97": [2.21, 9.06, 6.29], "C111": [3.16, 7.07, 8.12]}}, {"charge": "+2", "unpaired_electrons": 0, "carriers": "on or beside the defect", "lowest_of_the_charges_tried_at_fermi_levels": "above 0.26 eV and below 1.99 eV", "formation_energy_in_r2scan_ev": -0.26, "correction_included_in_hse06_ev": 0.71, "bonds_of_the_added_C": "N at 1.15, Si at 1.92, Hf at 2.77 Å", "other_minima": [{"uncorrected_energy_over_this_in_hse06_ev": 0.07, "unpaired_electrons": 0}], "unpaired_electrons_tried_in_either_method": [0, 2], "starts": {"HSE06": 2, "r²SCAN": 24}, "largest_force_ev_per_angstrom": 0.02, "relaxed_positions_of_atoms_that_moved_over_0.15_angstrom": {"Hf5": [4.84, 9.7, 9.34], "Hf13": [0.83, 7.26, 8.83], "Hf19": [0.72, 0.27, 7.19], "N25": [6.31, 8.62, 8.44], "N26": [3.21, 8.55, 8.18], "N28": [3.01, 1.72, 6.76], "N30": [0.05, 6.93, 10.69], "N39": [7.94, 6.01, 3.2], "O45": [5.0, 9.93, 5.71], "O46": [5.04, 7.52, 10.32], "O49": [2.27, 6.04, 9.38], "O55": [4.92, 9.42, 3.08], "O59": [9.73, 6.5, 5.0], "O62": [9.49, 7.56, 8.93], "O64": [1.35, 6.26, 4.46], "O65": [0.38, 8.51, 5.38], "O66": [2.79, 8.97, 4.46], "O70": [11.22, 9.25, 8.15], "O71": [7.55, 7.26, 10.58], "O90": [1.71, 10.66, 6.25], "Si96": [0.23, 6.89, 5.45], "Si97": [1.76, 9.21, 5.63], "C111": [2.68, 8.5, 7.16]}}, {"charge": "+1", "unpaired_electrons": 1, "carriers": "on or beside the defect", "formation_energy_in_r2scan_ev": 1.25, "correction_included_in_hse06_ev": 0.23, "bonds_of_the_added_C": "N at 1.22, Si at 1.89 Å", "atoms_with_most_spin": [{"atom": "C111", "spin": 0.45}, {"atom": "N26", "spin": 0.2, "from_the_added_atom_angstrom": 1.2, "bonds": "C at 1.22, Hf at 2.21, Hf at 2.21 Å"}, {"atom": "Hf5", "spin": 0.1, "from_the_added_atom_angstrom": 2.5, "bonds": "N at 2.04, O at 2.04, N at 2.09, N at 2.21, O at 2.31, O at 2.45 Å"}], "unpaired_electrons_tried_in_either_method": [1], "starts": {"HSE06": 2, "r²SCAN": 31}, "largest_force_ev_per_angstrom": 0.032, "relaxed_positions_of_atoms_that_moved_over_0.15_angstrom": {"Hf5": [4.65, 9.6, 9.19], "Hf13": [0.95, 7.32, 8.87], "N26": [2.81, 8.5, 8.65], "N28": [3.08, 1.81, 6.75], "N30": [0.06, 6.96, 10.69], "O45": [5.15, 9.99, 5.58], "O46": [5.03, 7.46, 10.32], "O55": [4.81, 9.37, 2.97], "O62": [9.5, 7.59, 8.93], "O65": [0.57, 8.57, 5.62], "O66": [2.91, 8.92, 4.64], "O79": [6.02, 11.0, 10.42], "O90": [1.88, 10.72, 6.4], "Si97": [2.0, 9.2, 5.91], "C111": [2.98, 8.74, 7.47]}}, {"charge": "0", "unpaired_electrons": 0, "carriers": "on or beside the defect", "lowest_of_the_charges_tried_at_fermi_levels": "above 1.99 eV and below 3.59 eV", "formation_energy_in_r2scan_ev": 2.46, "bonds_of_the_added_C": "N at 1.28, Si at 1.87, Hf at 2.20 Å", "unpaired_electrons_tried_in_either_method": [0, 2], "starts": {"HSE06": 1, "r²SCAN": 34}, "largest_force_ev_per_angstrom": 0.028, "relaxed_positions_of_atoms_that_moved_over_0.15_angstrom": {"Hf5": [4.5, 9.47, 9.07], "Hf13": [0.95, 7.3, 8.85], "N26": [2.71, 8.45, 8.73], "N31": [4.62, 11.49, 8.32], "O49": [2.15, 5.87, 9.49], "O55": [4.75, 9.34, 2.94], "O62": [9.47, 7.59, 8.93], "O65": [0.61, 8.55, 5.64], "O66": [2.94, 8.9, 4.71], "O90": [1.83, 10.72, 6.39], "Si97": [2.04, 9.17, 6.01], "C111": [3.04, 8.84, 7.56]}}, {"charge": "−1", "unpaired_electrons": 1, "carriers": "on or beside the defect", "formation_energy_in_r2scan_ev": 5.38, "correction_included_in_hse06_ev": 0.06, "bonds_of_the_added_C": "N at 1.37, Si at 1.85, Hf at 2.21, Hf at 2.77 Å", "atoms_with_most_spin": [{"atom": "C111", "spin": 0.4}, {"atom": "N26", "spin": 0.27, "from_the_added_atom_angstrom": 1.4, "bonds": "C at 1.37, Hf at 2.03, Hf at 2.05 Å"}, {"atom": "Hf19", "spin": 0.11, "from_the_added_atom_angstrom": 2.8, "bonds": "O at 1.95, O at 2.02, O at 2.21, O at 2.23, O at 2.37, N at 2.52, N at 2.64, C at 2.77 Å"}], "other_minima": [{"uncorrected_energy_over_this_in_hse06_ev": 0.36, "unpaired_electrons": 1}], "unpaired_electrons_tried_in_either_method": [1, 3], "starts": {"HSE06": 2, "r²SCAN": 42}, "largest_force_ev_per_angstrom": 0.023, "relaxed_positions_of_atoms_that_moved_over_0.15_angstrom": {"Hf5": [4.29, 9.51, 8.95], "Hf13": [1.0, 7.31, 8.76], "Hf19": [0.79, 0.14, 7.08], "N26": [2.61, 8.52, 8.38], "N28": [2.97, 1.58, 6.71], "N31": [4.73, 11.58, 8.37], "O45": [5.18, 9.9, 5.52], "O55": [4.75, 9.31, 2.96], "O59": [9.83, 6.54, 5.01], "O62": [9.43, 7.58, 8.89], "O64": [1.4, 6.24, 4.45], "O65": [0.53, 8.44, 5.63], "O66": [2.81, 8.96, 4.64], "O90": [1.1, 10.87, 5.7], "Si96": [0.35, 6.86, 5.52], "Si97": [1.79, 9.42, 5.81], "C111": [2.67, 9.52, 7.44]}}, {"charge": "−2", "unpaired_electrons": 0, "carriers": "on or beside the defect", "lowest_of_the_charges_tried_at_fermi_levels": "above 3.59 eV and below 3.70 eV", "formation_energy_in_r2scan_ev": 8.3, "correction_included_in_hse06_ev": 0.42, "bonds_of_the_added_C": "N at 1.49, Si at 1.82, Hf at 2.22, Hf at 2.41 Å", "unpaired_electrons_tried_in_either_method": [0, 2], "starts": {"HSE06": 1, "r²SCAN": 42}, "largest_force_ev_per_angstrom": 0.047, "relaxed_positions_of_atoms_that_moved_over_0.15_angstrom": {"Hf5": [4.21, 9.5, 8.89], "Hf15": [4.71, 0.47, 5.81], "Hf19": [0.86, 0.08, 7.05], "N26": [2.61, 8.55, 8.24], "N28": [2.98, 1.58, 6.72], "N31": [4.75, 11.59, 8.37], "O45": [5.22, 9.88, 5.46], "O55": [4.75, 9.3, 2.92], "O59": [9.87, 6.58, 5.0], "O64": [1.42, 6.25, 4.45], "O65": [0.61, 8.45, 5.67], "O66": [2.81, 8.94, 4.59], "O90": [1.04, 10.89, 5.6], "Si96": [0.38, 6.89, 5.53], "Si97": [1.83, 9.5, 5.78], "C111": [2.58, 9.79, 7.41]}}, {"charge": "−3", "unpaired_electrons": 1, "carriers": "on or beside the defect", "lowest_of_the_charges_tried_at_fermi_levels": "above 3.70 eV", "formation_energy_in_r2scan_ev": 11.15, "correction_included_in_hse06_ev": 0.77, "bonds_of_the_added_C": "Si at 1.84, Hf at 2.20, Hf at 2.26, Hf at 2.44 Å", "atoms_with_most_spin": [{"atom": "C111", "spin": 0.7}], "other_minima": [{"uncorrected_energy_over_this_in_hse06_ev": 0.14, "unpaired_electrons": 1}], "unpaired_electrons_tried_in_either_method": [1], "starts": {"HSE06": 2, "r²SCAN": 39}, "largest_force_ev_per_angstrom": 0.026, "relaxed_positions_of_atoms_that_moved_over_0.15_angstrom": {"Hf2": [8.31, 10.6, 3.16], "Hf4": [4.97, 10.28, 1.39], "Hf5": [4.33, 8.76, 9.36], "Hf7": [9.77, 2.36, 4.97], "Hf8": [8.14, 10.91, 10.99], "Hf9": [11.1, 4.79, 10.57], "Hf10": [9.05, 4.55, 2.49], "Hf13": [0.99, 7.41, 8.78], "Hf14": [5.29, 2.74, 1.69], "Hf16": [7.16, 7.63, 1.43], "Hf19": [0.76, 0.24, 7.25], "Hf20": [3.49, 4.5, 9.57], "N21": [4.25, 4.07, 0.57], "N22": [9.2, 8.3, 0.55], "N23": [6.39, 4.51, 5.79], "N26": [2.71, 8.33, 8.09], "N28": [3.01, 1.85, 6.74], "N29": [9.99, 10.29, 2.07], "N30": [0.12, 7.15, 10.71], "N31": [4.67, 11.63, 8.29], "N32": [3.41, 11.35, 4.4], "N33": [8.51, 0.85, 0.96], "N34": [2.85, 11.18, 1.62], "N37": [0.47, 6.39, 7.07], "N39": [8.19, 6.34, 3.02], "O42": [8.63, 8.99, 4.16], "O43": [5.72, 3.82, 3.41], "O44": [9.86, 11.2, 7.09], "O46": [5.26, 8.47, 11.35], "O49": [1.87, 5.73, 9.62], "O50": [0.93, 5.24, 1.74], "O51": [7.28, -0.36, 6.56], "O52": [7.61, 3.39, 1.62], "O54": [8.59, 1.85, 6.54], "O56": [1.47, 3.92, 7.32], "O57": [10.59, 3.7, 3.61], "O58": [8.74, 10.15, 9.06], "O59": [9.94, 6.88, 4.9], "O62": [9.5, 7.54, 8.94], "O63": [6.95, 5.83, 8.14], "O66": [3.32, 8.73, 5.35], "O71": [7.48, 7.11, 10.43], "O74": [10.84, 3.01, 1.24], "O75": [3.36, 2.33, 2.42], "O77": [8.82, 8.75, 6.86], "O80": [9.3, 5.78, 11.49], "O82": [3.44, 10.12, 10.67], "O84": [5.68, 6.44, 2.37], "O85": [4.09, 2.4, 9.28], "O86": [0.33, 7.86, 2.26], "O87": [5.48, 0.72, 1.83], "O90": [2.19, 10.62, 6.81], "Si97": [2.3, 9.02, 6.57], "Si98": [6.13, 4.59, 7.44], "Si103": [1.08, 6.8, 1.28], "Si105": [6.37, 6.95, 9.17], "Si106": [10.63, 8.97, 1.29], "Si107": [2.82, 0.77, 2.61], "Si108": [7.91, 2.31, 0.41], "Si109": [8.47, 7.37, 4.39], "Si110": [6.56, 3.26, 4.71], "C111": [4.66, 6.63, 9.79]}}]}